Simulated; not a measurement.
{"formula": "ZrFe6Ge4", "space_group": "R-3m", "property": "surface energy and work function", "of": {"face": "(0 0 0 1)", "termination": "Ge, with 3 Fe at 0.55 Å beneath it as cut"}, "method": {"name": "r²SCAN on a slab", "program": "dft", "known_error": "In our r²SCAN tests on four faces of Fe and Ni, work functions were 0.25 to 1.0 eV too low, and Fe's mean surface energy matched measurement; other magnets' are untested."}, "notes": ["The slab was started in the crystal's magnetic order, and no other was tried at the face.", "The surface stress is rough: in our test on one face of a metal, it went from 0.8 to 1.9 N/m with the mesh and the thickness.", "The moments are sizes, for each element's outermost atoms, however deep those lie. Each is within a sphere whose radius is about 0.4 of its atom's shortest bond, so a change in that bond at the face changes the value by that alone.", "The cut breaks 26.7 Fe–Fe (2.92 Å) and 26.7 Fe–Ge (2.49 Å) bonds per nm², for the two new faces together.", "The slab is bare and stoichiometric. A learned potential (PET-OMat) chose its cut and starting positions, from which r²SCAN relaxed it. A reconstruction may have been missed, and no other thickness was tried.", "The remaining notes are on the crystal's structure and ground state.", "r²SCAN puts the magnetic metals Cr, Fe and Co too low in energy beside many of their compounds, so one that has been made can seem unstable, most of all where that element is among its competing phases.", "r²SCAN can give a metal moments that are too large, or that the real one lacks, and can choose the wrong order."], "values": {"surface_energy_J_per_m2": 1.57, "work_function_eV": 5.2, "tensile_surface_stress_averaged_over_directions_N_per_m": 3.2, "outer_atoms_move_out_from_slab_middle_A": {"Ge": 0.17}, "moment_within_spheres_of_topmost_atoms_μB": {"Fe": 2.95}, "their_moment_within_spheres_in_the_crystal_μB": {"Fe": 2.72}}, "structure": {"cell": {"a": 5.095, "c": 20.052}, "sites": [["Zr", "3a", 0, 0, 0], ["Fe", "18h", 0.1632, 0.8368, 0.4366], ["Ge", "6c", 0, 0, 0.131], ["Ge", "6c", 0, 0, 0.3329]], "relaxed_in": "r²SCAN", "starting_structure": "a calculated one from the Materials Cloud three-dimensional crystals database, as copied in the data set Massive Atomic Diversity", "slab": {"atoms": 22, "thickness_A": 13.4, "surface_cell": {"a": 5.09, "b": 5.09, "gamma": 120.0}}}, "ground_state": {"method": "r²SCAN", "program": "dft", "energy_above_hull_meV_per_atom": 4, "magnetic_order": "antiferromagnetic"}, "run_times": {"this_property": ["The learned potential PET-OMat, first guess at the structure, which DFT may not use (22 atoms): 9 s on 4 vCPUs (AMD EPYC).", "The learned potential PET-OMat, screening and relaxations of candidate slabs, 3 runs (at most 96 atoms): from 51 s (1 face) to 2.1 min (7 faces) on 16 vCPUs (AMD EPYC), summing to 3.9 min.", "r²SCAN relaxation in a fixed cell, 4 runs (spin-polarised, cell with vacuum): from 25 s (22 atoms, 64 k-points, 4 steps) to 5.7 min (66 atoms, 24 k-points, 6 steps) on 16 vCPUs (AMD EPYC), summing to 13 min.", "r²SCAN single point, 7 runs (spin-polarised): from 29 s (22 atoms, 121 k-points, cell with vacuum) to 3.6 min (66 atoms, 44 k-points, cell with vacuum) on 16 vCPUs (AMD EPYC), summing to 19 min.", "Together these used 9.6 vCPU-hours.", "These runs were for 4 cuts of its faces together."]}}